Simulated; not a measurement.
{"formula": "Cs2Se3", "space_group": "Cmc2_1", "property": "Seebeck coefficient against doping and temperature", "of": {"carriers": "holes"}, "method": {"name": "Boltzmann equation at a constant relaxation time, on r²SCAN's bands with spin–orbit coupling and without rVV10", "program": "The DFT code and BoltzTraP2 26.3.1", "known_error": "In our only tests with gaps over 1 eV in r²SCAN, on three oxides and TiCoSb, whose gaps reach 2.2 eV, it fell short of all 14 measured coefficients, typically by a third. Our checks add no k-points between the lines that a note describes, so a value can occasionally be off by several times what they show, above all where many bands cross near an edge, as in a supercell."}, "notes": ["Each mass is that of one parabolic band with as many holes and the same conductivity or Seebeck coefficient. Those are of the holes alone, and count the undoped crystal's own among them.", "The values without an axis are for grains of all orientations side by side.", "While one sign of carrier conducts, the coefficient depends on how the relaxation time changes with energy, and not on its length. The second set of values has scattering in proportion to the density of states, which in doped crystals missed measurements by more, nearly always falling short, and sometimes had the wrong sign.", "The highest power factor is sought among the dopings of 10¹⁷ to 10²¹ per cm³ that give the coefficient the carriers' own sign, and leave the Fermi level within 0.5 eV of the gap.", "Doping only moves the Fermi level in the static crystal's bands, which is crude at 10²¹ per cm³. Phonon drag and polarons are left out, and whether the crystal can be so doped or so heated isn't calculated."], "caution": "Some of these results are doubtful; see the notes after them.", "structure": {"cell": {"a": 7.907, "b": 11.497, "c": 8.147}, "sites": [["Cs", "4a", 0, 0.076, 0], ["Cs", "4a", 0, 0.4052, 0.2213], ["Se", "4a", 0, 0.2877, 0.6777], ["Se", "8b", 0.2375, 0.3328, 0.8463]], "relaxed_in": "r²SCAN+rVV10", "starting_structure": "a measured one from the Crystallography Open Database"}, "values": {"net_doping_per_cm3": [1e+18, 1e+19, 1e+20, 1e+21], "seebeck_coefficient_microvolt_per_K": {"300 K": [668, 470, 276, 102], "600 K": [742, 546, 348, 154], "900 K": [-396, 496, 375, 176]}, "seebeck_coefficient_with_scattering_by_density_of_states_microvolt_per_K": {"300 K": [596, 398, 206, 42], "600 K": [654, 495, 299, 111], "900 K": [-638, -46, 335, 150]}, "seebeck_coefficient_by_axis_microvolt_per_K": {"a": {"300 K": [653, 455, 260, 87], "600 K": [736, 543, 346, 156], "900 K": [-533, 436, 381, 186]}, "b": {"300 K": [656, 458, 263, 90], "600 K": [736, 539, 341, 149], "900 K": [null, 535, 372, 174]}, "c": {"300 K": [680, 482, 287, 111], "600 K": [746, 549, 351, 153], "900 K": [-241, 525, 373, 171]}}, "conductivity_over_relaxation_time_1e18_per_ohm_m_s": {"300 K": [0.0074, 0.073, 0.7, 5.0], "600 K": [0.004, 0.04, 0.39, 3.2], "900 K": [0.016, 0.029, 0.27, 2.3]}, "conductivity_over_relaxation_time_by_axis_1e18_per_ohm_m_s": {"a": {"300 K": [0.0076, 0.076, 0.72, 4.5], "600 K": [0.0038, 0.038, 0.37, 3.0], "900 K": [0.026, 0.029, 0.26, 2.2]}, "b": {"300 K": [0.0021, 0.021, 0.2, 1.3], "600 K": [0.0011, 0.011, 0.1, 0.83], "900 K": [null, 0.0072, 0.069, 0.59]}, "c": {"300 K": [0.012, 0.12, 1.2, 9.2], "600 K": [0.0072, 0.072, 0.7, 5.9], "900 K": [0.019, 0.05, 0.48, 4.1]}}, "undoped_seebeck_coefficient_microvolt_per_K": {"600 K": -787, "900 K": -572}, "undoped_seebeck_coefficient_with_scattering_by_density_of_states_microvolt_per_K": {"600 K": -876, "900 K": -593}, "undoped_seebeck_coefficient_by_axis_microvolt_per_K": {"a": {"600 K": -859, "900 K": -610}, "b": {"600 K": null, "900 K": null}, "c": {"600 K": -686, "900 K": -522}}, "undoped_conductivity_over_relaxation_time_1e18_per_ohm_m_s": {"600 K": 0.00059, "900 K": 0.028}, "undoped_conductivity_over_relaxation_time_by_axis_1e18_per_ohm_m_s": {"a": {"600 K": 0.001, "900 K": 0.051}, "b": {"600 K": null, "900 K": null}, "c": {"600 K": 0.00063, "900 K": 0.03}}, "undoped_carriers_of_each_sign_per_cm3": {"600 K": 1.1e+16, "900 K": 5.7e+17}, "fermi_level_below_the_valence_band_top_eV": {"300 K": [-0.14, -0.08, -0.02, 0.06], "600 K": [-0.35, -0.23, -0.11, 0.02], "900 K": [-0.56, -0.4, -0.22, -0.03]}, "conductivity_mass_in_electron_masses": {"300 K": [3.8, 3.8, 4.0, 5.6], "600 K": [7.0, 7.0, 7.2, 8.7], "900 K": [10, 10, 11, 12]}, "seebeck_mass_in_electron_masses": {"300 K": [3.9, 3.9, 3.9, 3.7], "600 K": [3.5, 3.5, 3.5, 3.2], "900 K": [2.9, 2.9, 2.9, 2.6]}, "highest_power_factor_over_relaxation_time_1e10_W_per_m_K2_s": {"300 K": 6.9, "600 K": 8.2, "900 K": 7.3}, "doping_at_that_power_factor_per_cm3": {"300 K": 4e+20, "600 K": 6e+20, "900 K": 8e+20}, "seebeck_coefficient_at_that_power_factor_microvolt_per_K": {"300 K": 175, "600 K": 192, "900 K": 200}, "gap_of_these_bands_eV": 1.02}, "ground_state": {"method": "r²SCAN+rVV10", "program": "dft", "energy_above_hull_meV_per_atom": 0, "magnetic_order": "none"}, "notes_on_the_results": {"notes": ["The undoped crystal's own electrons and holes change the coefficient by 10 μV/K or more up to 10¹⁹ per cm³ at 900 K, and the second set's often at heavier doping and lower temperature too. Those values, of which some even have their sign reversed, hang on the gap, and on giving electrons and holes the same relaxation time. r²SCAN usually makes a gap too narrow. HSE06 gives these bands a gap of 1.63 eV.", "The bands have a gap of 1.02 eV, against a gap of 1.04 eV without spin–orbit coupling.", "Within 0.3 eV of their top, the valence bands have maxima at a point near k = (0.65, 0.02, 0) (2 valleys, in one spin–orbit branch), at a point near k = (0.6, 0, 0) (2 valleys, in one spin–orbit branch, 0.01 eV lower), at a point near k = (0, 0, 0.35) (2 valleys, in one spin–orbit branch, 0.09 eV lower), at the zone-boundary point k = (0, 0, 0.5) (one valley, 0.12 eV lower) and further off at other points. Here k is in the reciprocal axes of the conventional cell. Valleys with a barrier of under 15 meV between them count as one. Where the coupling parts the spins, a valley that is named for a point may lie beside it. Where two bands cross, the interpolation can make the crossing look like a valley.", "The sums count the calculated bands' states within 1.2 eV of the band edges, with BoltzTraP2's limit on the Fermi function's argument (fd._FD_XMAX) set to 60. For the second set, our script finds the mean squared velocity at each energy in bins of 0.005 meV, on up to eight randomly shifted k-meshes.", "BoltzTraP2 interpolated the bands from 578 k-points that symmetry leaves distinct, and misses further points near the edges by about 1 meV. The crystal's lattice planes lie up to 8.1 Å apart, so each k-point near a band edge was put on a line of 16 across the zone, at right angles to those planes. As a check, the sums were repeated with lines of half as many, and with a Fourier series that is smoother from one line to the next, each time with other random shifts. That changes the given tables of Seebeck coefficients and conductivities by 4% or less, with a coefficient's size taken as at least 86 μV/K and at most 500. Any that it changes by over 5%, or doesn't give, is null, as is an axis's coefficient wherever its conductivity is. So is any mass or power factor that rests on one, or itself changes by over 10%, or whose best doping isn't settled.", "The undoped values hang on the gap, and the coefficient above all on the assumption that electrons and holes have the same relaxation time. At 600 K they hold only for a perfect crystal, since a real one's defects can outnumber so few carriers. At 300 K so few carriers cross the gap that they aren't given.", "The remaining notes are on the crystal's structure and ground state.", "At its size, the gap in r²SCAN+rVV10 is typically 20 to 40% too narrow, by our tests, and can be under half the real one."]}, "run_times": {"this_property": ["r²SCAN single point, 2 runs (10 atoms): 20 s (36 k-points) and 43 s (128 k-points) on 4 vCPUs.", "r²SCAN single point with band energies, 2 runs (10 atoms, 36 k-points): 11 s (bands at 11 k-points) and 25 s (bands at 46 k-points) on 4 vCPUs.", "r²SCAN+SOC single point with band energies (10 atoms, 36 k-points, bands at 32 k-points): 5.8 min on 4 vCPUs (AMD EPYC 7R43).", "r²SCAN+SOC single point with band energies, 2 runs (10 atoms, 36 k-points): 5 s (bands at 76 k-points) and 6 s (bands at 133 k-points) on one H100 GPU.", "r²SCAN+SOC single point with band energies, 2 runs (10 atoms, 36 k-points): 4.4 min (bands at 191 k-points) and 4.7 min (bands at 192 k-points) on 16 vCPUs (Intel Xeon).", "BoltzTraP2, band interpolation and Boltzmann transport, 3 runs (10 atoms, 16 bands): from 23 s (438 irreducible k-points) to 25 s (578 irreducible k-points) on 4 vCPUs (AMD EPYC), summing to 72 s.", "BoltzTraP2, band interpolation and search for valleys (10 atoms, 16 bands, 201 irreducible k-points): 2 s on 4 vCPUs (Intel Xeon).", "Together these used 3.0 vCPU-hours and 10 s of an H100."]}}